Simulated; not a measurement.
{"formula": "Au2Sb3", "space_group": "R-3m", "property": "electric field gradients and quadrupole couplings", "method": {"name": "r²SCAN", "program": "dft", "known_error": "These runs use's own PAW data, which differ from the ground state's."}, "notes": ["The gradients are for atoms at rest. Vzz is the tensor's principal value of largest size. A coupling is the size of eQVzz/h, for the isotope's tabulated quadrupole moment Q (Stone, IAEA, INDC(NDS)-0833, 2021). A site's number counts its element's sites in the structure's order.", "Spin–orbit coupling is left out, which can move the gradients at and beside Au and Sb. In our tests it moved some heavy elements' by next to nothing, and Bi's in Bi₂Se₃ by over half."], "caution": "Some of these results are doubtful; see the notes after them.", "structure": {"cell": {"a": 4.124, "c": 24.592}, "sites": [["Au", "6c", 0, 0, 0.3979], ["Sb", "3a", 0, 0, 0], ["Sb", "6c", 0, 0, 0.2058]], "relaxed_in": "r²SCAN", "starting_structure": "a calculated one from the Alexandria database"}, "values": {"sites": {"Au": {"Vzz_1e21_V_per_m2": 3.39, "asymmetry": 0.0, "Vzz_axis": "along c", "isotope": "197Au", "quadrupole_coupling_size_MHz": 44.9, "highest_NQR_line_MHz": 22.4}, "Sb1": {"Vzz_1e21_V_per_m2": 2.11, "asymmetry": 0.0, "isotope": "121Sb", "quadrupole_coupling_size_MHz": 27.7, "highest_NQR_line_MHz": 8.3}, "Sb2": {"Vzz_1e21_V_per_m2": 2.33, "asymmetry": 0.0, "isotope": "121Sb", "quadrupole_coupling_size_MHz": 30.6, "highest_NQR_line_MHz": 9.19}}}, "ground_state": {"method": "r²SCAN", "program": "dft", "energy_above_hull_meV_per_atom": 41, "magnetic_order": "none"}, "notes_on_the_results": {"notes": ["At Au, a coarser mesh of k-points changes the gradient by 13%.", "By Löwdin's projections in the DFT code, Au's d orbitals hold 9.61 electrons, and dxy + dx²−y² − (dxz + dyz)/2 − dz² is −0.01, with z along the axis of Vzz. These counts move charge from anions to cations, so they compare only between sites with like neighbours, and to about 0.03 electron. A positive imbalance makes Vzz more positive, but uneven p orbitals, which aren't counted, often outweigh it.", "The gradient at Au is less sure than the known error says. Those of linear gold(I) were 11 to 38% too small, and those of square-planar gold(III) up to 1.9 mm/s off, most of all where the measured one is near zero.", "At Sb1 and Sb2, a coarser mesh of k-points may change the gradient by up to a quarter, or by 0.04 × 10²¹ V/m² where it is small.", "The remaining notes are on the crystal's structure and ground state.", "An estimate puts this formula's other structure higher. It rests on a stored DFT result in the DFT code's r²SCAN+rVV10, shifted by a fit to the scale of the DFT code's r²SCAN. Only the shift depends on a structure that a learned potential relaxed."]}, "run_times": {"this_property": ["r²SCAN single point with electric field gradients (5 atoms, 3,200 k-points): 40 s on 4 vCPUs (Intel Xeon).", "r²SCAN single point with electric field gradients on a coarser k-mesh as a check (5 atoms, 1,728 k-points): 32 s on 4 vCPUs (Intel Xeon).", "r²SCAN single point (5 atoms, 800 k-points): 11 s on 4 vCPUs (AMD EPYC).", "Together these used 5.5 vCPU-minutes."]}}